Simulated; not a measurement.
{"formula": "Mg2HgZnSe4", "space_group": "I-42m", "property": "point defect", "of": {"defect": "F on Se's site"}, "method": {"name": "HSE06 supercell at one k-point, with the atoms held where r²SCAN+rVV10 left them after a search in PBEsol, and corrected for its size", "program": "VASP 6.6.1, with our DFT code for the band gap and the permittivities, and pydefect 0.10.1 for the correction", "known_error": "Twenty donors' levels were 0.13 eV from measured ones on average, but the eight deeper than 0.1 eV were 0.3 off and the worst 1.2."}, "notes": ["Charges from +1 to −1 were calculated, in a supercell of 48 atoms whose images lie 11.1 Å apart. There, at one mean-value k-point, away from Γ, VASP relaxed twelve defect structures with PBEsol, and then, with r²SCAN+rVV10, the best at each charge that the defect held. A relaxation stops, often at its first step in the second functional, once it is predicted to gain under 4 meV more in the first or 8 meV in the second, and that gain is counted. One that runs out of steps may have up to 50 meV left. The size correction (after Kumagai and Oba) uses a static permittivity of 9.8 to 10.1 by axis.", "Only the nearest neighbours are listed, so longer bonds may be left out.", "The remaining notes are on the crystal's structure and ground state.", "The gap in r²SCAN+rVV10 is typically 20 to 30% too narrow, by our tests.", "With spin–orbit coupling a gap in r²SCAN+rVV10 is usually too narrow, so it needn't be nearer the real one than the gap without."], "caution": "Some of these results are doubtful; see the notes after them.", "structure": {"cell": {"a": 5.936, "c": 11.681}, "sites": [["Mg", "4d", 0, 0.5, 0.25], ["Hg", "2a", 0, 0, 0], ["Zn", "2b", 0, 0, 0.5], ["Se", "8i", 0.2338, 0.2338, 0.3747]], "relaxed_in": "r²SCAN+rVV10", "starting_structure": "a calculated one from the Alexandria database"}, "values": {"host_band_gap_eV": 2.13, "stable_charges": null, "transition_levels": [{"charges": "+1/-1", "above_valence_band_eV": null, "below_conduction_band_eV": null}]}, "ground_state": {"method": "r²SCAN+rVV10", "program": "our DFT code", "energy_above_hull_meV_per_atom": 29, "magnetic_order": "none"}, "notes_on_the_results": {"notes": ["VASP then ran HSE06 on four of the defect's structures and on the perfect cell, with the atoms held. Those are the states that were stable in r²SCAN or might become so, and the hybrid hasn't tested any other charge. The valence-band top is the perfect cell's highest level, moved by r²SCAN's step from its k-point to the true top, and the gap of 2.1 eV is HSE06's by our DFT code. These values leave out spin–orbit coupling, which narrows the ground state's gap by 0.11 eV.", "As the Fermi level rises through the gap, the defect's charge seems to go from +1 to −1. (+1/−1) isn't settled: at a charge of 0, the study in r²SCAN, with self-interaction taken out, traps its electron, and the hybrid binds it less than that study does, and by under 0.6 eV if at all, on a structure from that study. Whatever that state's energy, the charges +1 and −1 cross 1.96 eV above the valence-band top and 0.18 eV below the conduction-band bottom, so the donor level is at least that deep. The charge of −1 may not be stable at all, since the state at a charge of 0 may lie lower.", "Counting from the valence-band top, the study from r²SCAN+rVV10's energies, in the same gap, has (+1/−1) at 1.71 eV.", "At a charge of +1, it has 2 Mg at 1.90 Å, where Se had 1 Zn at 2.45 Å, 2 Mg at 2.56 Å and 1 Hg at 2.67 Å (of which 1 Hg is now 3.90 Å away and 1 Zn is now 3.64 Å away), and lies 0.9 Å off the site. At a charge of −1, it has 2 Mg at 1.88 Å, where Se had 1 Zn at 2.45 Å, 2 Mg at 2.56 Å and 1 Hg at 2.67 Å (of which 1 Hg is now 3.00 Å away and 1 Zn is now 3.77 Å away), and lies 1.6 Å off the site, and one Hg atom has moved 1.2 Å towards the defect's site.", "These further numbers aren't settled. A state at a charge of 0 isn't counted, since a carrier is bound less than in r²SCAN with its self-interaction taken out. If it is counted, then by HSE06's own states, at +1, 0 and −1, (+1/0) lies 0.10 eV inside the conduction band."]}, "run_times": {"this_property": ["Our DFT code, r²SCAN single point, 2 runs (8 atoms): 8 s (75 k-points) and 9 s (200 k-points) on 4 vCPUs (Intel Xeon 6975P-C).", "Our DFT code, r²SCAN single point with band energies, 3 runs (8 atoms): from 9 s (75 k-points, bands at 3 k-points) to 15 s (75 k-points, bands at 49 k-points) on 4 vCPUs, summing to 33 s.", "Our DFT code, HSE06 single point (8 atoms, 75 k-points): 30 s on 16 vCPUs (AMD EPYC).", "Our DFT code, r²SCAN DFPT Γ-point phonons, permittivity and Born charges with their ground state (8 atoms, 75 k-points, 7×7×7 k-mesh for the density and further k-points of its own for the field's response): 88 s on 4 vCPUs (AMD EPYC 9R45).", "pydefect, finite-size charge corrections, 16 runs: 2 to 4 s each on 4 vCPUs, summing to 42 s.", "Its runs, timed or not, include those on the perfect crystal, and the semilocal search for the defect's structures."]}}